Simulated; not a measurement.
{"film": "amorphous In–Ga–Zn oxide (In:Ga:Zn = 4:1:1)", "defect": "an oxygen vacancy", "method": "Plane-wave PAW DFT in our DFT code, at the one k-point (¼, ¼, ¼) and at the film's own fixed lattice. r²SCAN found the structures, with the middle of a smooth cutoff at 330 eV in the searches and then at 540 eV. HSE06, DD-PBE0 and HISS are single points at those structures, at 510 eV. DD-PBE0 has 1/ε∞ = 0.257 of exact exchange, by the film's calculated ε∞, and HISS is a double range-separated hybrid. An even number of electrons was relaxed without spin, and then tested for a lower magnetic state in r²SCAN, but in the hybrids only at saddles with a narrow gap. \"HSE06, relaxed\" is no single point, but has each structure converged again in HSE06. At each charge DFT relaxed starting structures about the site, and for a full shell that stayed there a learned potential proposed more. The lowest form at the site was taken, which needn't be the lowest in the cell. Where hops were searched, it then settled, step by step, into any lower minimum that it reaches with its electrons kept, either over less than 0.2 eV or, if that minimum is no hop away, by a way no higher than its lowest hop. Values are for the settled form unless they say otherwise. A vacancy lies at that O site of the perfect film which is left over when all O are matched to those by the least movement, so it can move while trapped electrons stay on some of the same metals. An ionised one often settles at another site, and its main level then includes that move. Annealing, which wasn't done, would let an ionised one find lower sites and the glass close up further about it, and so raise its levels. A formation energy has the Fermi level at the conduction edge, counts O from ½O₂ and H from ½H₂ at rest, and has Kumagai and Oba's correction for a charge's images. A level (q/q′) is the Fermi level at which those charges tie. Levels are counted from the same method's conduction edge in the perfect cell, with its atoms at rest, so a negative one is in the gap and a positive one in the band. A hop moves an O or H by over 1.5 Å to another site, or changes what an H is bonded to. It keeps any trapped electrons at every minimum and saddle on its way, and in r²SCAN has a barrier back of at least 0.15 eV. Its barrier is r²SCAN's highest saddle over the start, with no zero-point energy or correction for images. Where it has several, those within 0.1 eV of that one were tested too, and some lower ones, as where its prefactor is large. Its rate adds the waiting time over any of them that lengthens the wait by a quarter or more in some method. An untested one may still be the slowest. A rate is along that one way, and counts no time in any minimum but the start. A hop's end may fall further. A single hop may be undone, so these aren't the activation energies of diffusion. Rates are from harmonic transition-state theory with quantum modes and no thermal expansion, times Skodje and Truhlar's tunnelling factor for a parabolic barrier. A prefactor is one saddle's rate divided by exp(−barrier/kT), so it includes the zero-point energy, which the barrier leaves out. Every method's rate has r²SCAN's prefactor, in which any other mode within 15 cm⁻¹ of zero counts as 15. A site that has no such form, as one that traps nothing, has no value. A hop is a site's lowest of its sort in r²SCAN, even where the defect would sooner ionise. A site has no value where none of that sort was converged, and may have none where its search suggests a lower one, so those that have one needn't be typical. Nor has it one in a method in which the hop is shallow, with a filled level at its start or a counted saddle over the conduction edge or within 0.3 eV of it. Two sites of a cell that give the same values, as where they lead to one form, count once. Each quantity is over the sites that have it in all the methods shown, and a method that lacks over a fifth of its sites isn't shown. Sites are grouped by the metals about the vacant site, the hydroxyl's O or the hydride, and for a level about the O that was taken out.", "film's_making": "The film is modelled by 7 cubic, periodic and stoichiometric cells of 174 atoms, with no surface and no hydrogen of their own. A learned potential cooled each from a melt, at 10 K/ps from 1,900 to 700 K, at no pressure. 1 more of this film's cells was dropped for beginning to crystallise. r²SCAN relaxed the cells to zero pressure, though a cube keeps a shear stress of about 1 GPa, and aged them: it put a vacancy (neutral, and +2) or a proton at each O, or a hydride beside each metal atom, relaxed, undid that and relaxed again, and kept any form that was over 0.04 eV lower with no O–O or metal–metal bond. A wider search can still find lower ones. A sputtered or ALD film isn't made so, and its structure may differ.", "known_errors": {"levels": "At 34 sites r²SCAN's search was repeated with twice the effort and another seed. Of their 60 forms, 49 kept their energy within 0.05 eV. Seven came out lower, by up to 0.4 eV (about 30% of r²SCAN's gap), and four higher, by up to 0.75. Forms in five compositions were relaxed again in cells eight times as large, in r²SCAN at the lower cutoff and with no new search. Some bare vacancies then gave their electrons to the band, and fell by 0.4 to 1.5 eV (30% of r²SCAN's gap or more), so the small cell can hold forms that a film wouldn't. They were all three neutral ones whose filled level lay within 0.3 eV of the conduction edge, three of 13 from there to 0.7, and seven of nine at +1 within 0.6, but none of 13 deeper forms. With electrons kept at the defect, 39 levels moved by 0.05 eV (root mean square; 4% of that gap), and 81 formation energies by 0.06, but 20 others, in which more than five atoms move over 0.5 Å, by 0.18 (15%). At the same structures, 16 r²SCAN levels differed in VASP by 0.04 eV, and 40 formation energies by 0.07 (root mean squares; 3 and 5% of the gap). From each method's conduction edge, 29 levels lay on average 0.57 eV higher in r²SCAN than in the RPA with G₀W₀'s edge, and 0.40 higher in HSE06 (19 and 14% of G₀W₀'s gap). DD-PBE0's and HISS's differed from the RPA's by 2 and 5% of it (root mean squares), though their gaps are 17% wider. Where the ionised vacancy barely stays at its site, how far it settles depends on the search. ", "hops": "At 34 sites r²SCAN's search was repeated with twice the effort and another seed. Of their 50 lowest barriers, 37 stayed within 0.05 eV. The rest moved by a median of 24%, and three several-fold, mostly as the defect began in another form. At the full cutoff and with opposite finite differences, 12 hops' r²SCAN prefactors moved by 0.08 of a decade (root mean square; 20%), but the harmonic approximation itself wasn't tested. Converged again in cells eight times as large, in r²SCAN at the lower cutoff, 61 barriers moved by 0.10 eV (root mean square; 12% of their mean), and most where the defect rearranges the film widely. Nine more had saddles whose filled level lay over r²SCAN's conduction edge or within 0.3 eV of it, and at least four of those ionised. Even with their electrons kept at the defect, the nine fell by 25% on average (17% in HSE06 at those structures), and two by over 75%. At the same structures, 31 r²SCAN barriers differed in VASP by 0.05 eV (root mean square; 6%). Against the RPA at the same structures, 36 barriers of defects with H were on average 12% lower in r²SCAN, and 7 to 8% in HSE06 and DD-PBE0, while HISS's scattered by 12%. For 24 of bare vacancies, the root mean square difference was 5% in HSE06 and DD-PBE0, 10% in r²SCAN and 14% in HISS. "}, "lab_check": {"levels": "We found no measured thermodynamic level or formation energy of this defect in an amorphous film, so those and their trends with composition are unchecked. In crystalline ZnO, each method makes the vacancy deep, with no stable +1 charge, as is observed. Its filled level's depth there was 32% (1.0 eV) less than its absorption peak's energy in HSE06, which misses our bar of 0.8 eV, and 9 to 11% less in DD-PBE0 and HISS. With no bar set, 53 neutral vacancies' filled levels in amorphous InGaZnO₄ were compared with the mean optical depths of states in two sorts of transistor, which were put down to vacancies only by comparison with DFT. On average HSE06's were 17 and 31% too shallow, DD-PBE0's 36 and 13% too deep, and HISS's within 15%. HSE06's gap of amorphous InGaZnO₄ is 21% under measured ones, and DD-PBE0's and HISS's are 8 to 9% over.", "hops": "We found no measured barrier or rate that is known to be this defect's, so these values are unchecked. Models of films' anneals and transistors' drift that were built on like calculations have missed their tests against measurements."}, "density_g/cm³": 6.37, "sites": "28 in 7 cells, each chosen at random, apart from its cell's others", "of_which_are_in_a_lower_form_of_their_cell,_to_which_the_defect_led,_and_needn't_be_typical": 7, "mean_gap_eV": {"r²SCAN": 1.18, "HSE06": 2.22, "DD-PBE0": 2.97, "HISS": 3.12, "HSE06, relaxed": 2.29}, "other_sites_by_their_stable_charge_at_the_conduction_edge,_before_any_hop": {"r²SCAN": {"+2": 23}, "HSE06": {"+2": 22, "0": 1}, "DD-PBE0": {"+2": 12, "0": 11}, "HISS": {"+2": 14, "0": 9}, "HSE06, relaxed": {"+2": 21, "0": 1}}, "sites_whose_lowest_way_out_found_in_r²SCAN_is_to_ionise,_by_charge": {"0": 22}, "the level (+2/0) from the conduction edge, in eV": {"sites": 22, "mean": {"r²SCAN": 0.6, "HSE06": 0.43, "DD-PBE0": 0.11, "HISS": 0.13, "HSE06, relaxed": 0.37}, "standard_deviation": {"r²SCAN": 0.32, "HSE06": 0.33, "DD-PBE0": 0.33, "HISS": 0.37, "HSE06, relaxed": 0.33}, "least": {"r²SCAN": 0.21, "HSE06": -0.06, "DD-PBE0": -0.39, "HISS": -0.48, "HSE06, relaxed": -0.12}, "most": {"r²SCAN": 1.15, "HSE06": 1.01, "DD-PBE0": 0.68, "HISS": 0.75, "HSE06, relaxed": 0.96}, "HSE06's_mean_by_the_metals": {"In2Ga": "0.22 at 3 sites", "In3Zn": "0.44 at 4 sites", "In4": "0.53 at 7 sites"}, "note": "It leaves out the 5 at which r²SCAN traps nothing, which probably lowers it. At 1 of the film's sites the form at charge 0 lies over 1 eV above another trap that its search found, and such sites raise the mean. At 6 of those 22 sites it rests on a form that is shallow in r²SCAN, with a filled level over the conduction edge or within 0.3 eV of it, and half or more of such forms ionised in a larger cell."}, "the level (+2/0) from the conduction edge once each charge has made the most downhill of its lowest few hops, if any, in eV": {"sites": 21, "mean": {"r²SCAN": 0.83, "HSE06": 0.67, "DD-PBE0": 0.35, "HISS": 0.4, "HSE06, relaxed": 0.62}, "standard_deviation": {"r²SCAN": 0.27, "HSE06": 0.27, "HISS": 0.3}, "least": {"r²SCAN": 0.14, "HSE06": -0.03, "DD-PBE0": -0.36, "HISS": -0.33, "HSE06, relaxed": -0.09}, "most": {"r²SCAN": 1.35, "HSE06": 1.16, "DD-PBE0": 0.84, "HISS": 0.83, "HSE06, relaxed": 1.12}, "HSE06's_mean_by_the_metals": {"In2Ga": "0.34 at 3 sites", "In3Zn": "0.81 at 3 sites", "In4": "0.66 at 7 sites"}, "note": "It leaves out the 5 at which r²SCAN traps nothing, which probably lowers it. At 1 of the film's sites the form at charge 0 lies over 1 eV above another trap that its search found, and such sites raise the mean. At 5 of those 21 sites it rests on a form that is shallow in r²SCAN, with a filled level over the conduction edge or within 0.3 eV of it, and half or more of such forms ionised in a larger cell."}, "the level (+2/0) from the conduction edge with both charges at the chosen site, before any settling elsewhere, in eV": {"sites": 21, "mean": {"r²SCAN": 0.4, "HSE06": 0.23, "DD-PBE0": -0.09, "HISS": -0.07, "HSE06, relaxed": 0.18}, "standard_deviation": {"r²SCAN": 0.3, "HSE06": 0.31, "DD-PBE0": 0.31, "HISS": 0.34, "HSE06, relaxed": 0.3}, "least": {"r²SCAN": -0.07, "HSE06": -0.26, "DD-PBE0": -0.59, "HISS": -0.63, "HSE06, relaxed": -0.3}, "most": {"r²SCAN": 1.15, "HSE06": 1.01, "DD-PBE0": 0.68, "HISS": 0.66, "HSE06, relaxed": 0.96}, "HSE06's_mean_by_the_metals": {"In2Ga": "0.22 at 3 sites", "In3Zn": "0.27 at 4 sites", "In4": "0.12 at 7 sites"}, "note": "It leaves out the 5 at which r²SCAN traps nothing, which probably lowers it. At 1 of the film's sites the form at charge 0 lies over 1 eV above another trap that its search found, and such sites raise the mean. At 6 of those 21 sites it rests on a form that is shallow in r²SCAN, with a filled level over the conduction edge or within 0.3 eV of it, and half or more of such forms ionised in a larger cell."}, "the formation energy at charge +2, in eV": {"sites": 28, "mean": {"r²SCAN": 2.39, "HSE06": 2.53, "DD-PBE0": 3.21, "HISS": 3.59, "HSE06, relaxed": 2.61}, "standard_deviation": {"r²SCAN": 0.56, "HSE06": 0.55, "DD-PBE0": 0.55, "HISS": 0.58, "HSE06, relaxed": 0.55}, "least": {"r²SCAN": 1.42, "HSE06": 1.55, "DD-PBE0": 2.23, "HISS": 2.43, "HSE06, relaxed": 1.62}, "most": {"r²SCAN": 3.29, "HSE06": 3.44, "DD-PBE0": 4.12, "HISS": 4.57, "HSE06, relaxed": 3.55}, "HSE06's_mean_by_the_metals": {"In2Ga": "2.31 at 5 sites", "In3Ga": "2.68 at 6 sites", "In3Zn": "2.76 at 4 sites", "In4": "2.56 at 5 sites"}}, "the formation energy at charge 0, in eV": {"sites": 22, "mean": {"r²SCAN": 3.65, "HSE06": 3.44, "DD-PBE0": 3.48, "HISS": 3.92, "HSE06, relaxed": 3.43}, "standard_deviation": {"r²SCAN": 0.26, "HSE06": 0.26, "DD-PBE0": 0.26, "HISS": 0.3, "HSE06, relaxed": 0.26}, "least": {"r²SCAN": 3.19, "HSE06": 2.95, "DD-PBE0": 2.97, "HISS": 3.23, "HSE06, relaxed": 2.97}, "most": {"r²SCAN": 4.08, "HSE06": 3.81, "DD-PBE0": 3.83, "HISS": 4.42, "HSE06, relaxed": 3.79}, "HSE06's_mean_by_the_metals": {"In2Ga": "3.23 at 3 sites", "In3Zn": "3.53 at 4 sites", "In4": "3.40 at 7 sites"}, "note": "At 1 of the film's sites the form at charge 0 lies over 1 eV above another trap that its search found, and such sites raise the mean. At 6 of those 22 sites it rests on a form that is shallow in r²SCAN, with a filled level over the conduction edge or within 0.3 eV of it, and half or more of such forms ionised in a larger cell."}, "the trapped electrons' Kohn–Sham level, where it's the highest filled one, at charge 0, from the conduction edge, in eV": {"sites": 22, "mean": {"r²SCAN": -0.47, "HSE06": -0.98, "DD-PBE0": -1.67, "HISS": -1.45, "HSE06, relaxed": -1.12}, "standard_deviation": {"HSE06": 0.38, "DD-PBE0": 0.4, "HISS": 0.49}, "least": {"r²SCAN": -1.01, "HSE06": -1.73, "DD-PBE0": -2.45, "HISS": -2.4, "HSE06, relaxed": -1.57}, "most": {"r²SCAN": 0.0, "HSE06": -0.32, "DD-PBE0": -0.96, "HISS": -0.6, "HSE06, relaxed": -0.53}, "HSE06's_mean_by_the_metals": {"In2Ga": "-1.13 at 3 sites", "In3Zn": "-0.56 at 4 sites", "In4": "-0.91 at 7 sites"}, "note": "It leaves out any site whose level is buried in the valence band in one of these methods, and so may be too shallow. At 6 of those 22 sites it rests on a form that is shallow in r²SCAN, with a filled level over the conduction edge or within 0.3 eV of it, and half or more of such forms ionised in a larger cell."}, "the barrier of the lowest hop found at charge +2 (the vacancy moves), in eV": {"sites": 25, "mean": {"r²SCAN": 0.49, "HSE06": 0.52, "DD-PBE0": 0.52, "HISS": 0.56, "HSE06, relaxed": 0.52}, "standard_deviation": {"r²SCAN": 0.22, "HSE06": 0.19, "DD-PBE0": 0.19, "HISS": 0.19, "HSE06, relaxed": 0.19}, "most": {"r²SCAN": 0.99, "HSE06": 0.98, "DD-PBE0": 0.98, "HISS": 0.99, "HSE06, relaxed": 0.96}, "HSE06's_mean_by_the_metals": {"In2Ga": "0.66 at 5 sites", "In3Ga": "0.50 at 5 sites", "In4": "0.42 at 4 sites"}}, "log10 of the rate per second of the lowest hop found at charge +2 (the vacancy moves), at 100 °C": {"sites": 25, "mean": {"r²SCAN": 6.2, "HSE06": 5.8, "DD-PBE0": 5.8, "HISS": 5.2, "HSE06, relaxed": 5.9}, "standard_deviation": {"r²SCAN": 3.0, "HSE06": 2.6, "DD-PBE0": 2.6, "HISS": 2.5, "HSE06, relaxed": 2.6}}, "log10 of the rate per second of the lowest hop found at charge +2 (the vacancy moves), at 250 °C": {"sites": 25, "mean": {"r²SCAN": 8.1, "HSE06": 7.8, "DD-PBE0": 7.8, "HISS": 7.4, "HSE06, relaxed": 7.9}, "standard_deviation": {"r²SCAN": 2.2, "HSE06": 1.9, "DD-PBE0": 1.9, "HISS": 1.8, "HSE06, relaxed": 1.9}}, "log10 of the rate per second of the lowest hop found at charge +2 (the vacancy moves), at 400 °C": {"sites": 25, "mean": {"r²SCAN": 9.2, "HSE06": 8.9, "DD-PBE0": 8.9, "HISS": 8.6, "HSE06, relaxed": 9.0}, "standard_deviation": {"r²SCAN": 1.7, "HSE06": 1.5, "DD-PBE0": 1.5, "HISS": 1.4, "HSE06, relaxed": 1.5}}, "the barrier of the lowest hop found at charge 0 (the vacancy moves), in eV": {"sites": 9, "mean": {"DD-PBE0": 1.57}, "standard_deviation": {"DD-PBE0": 0.73}, "least": {"DD-PBE0": 0.66}, "most": {"DD-PBE0": 2.81}, "note": "In r²SCAN the defect would probably ionise first at 8 of them, and the hop is shallow at 8 of them, where a larger cell would probably lower its barrier."}, "log10 of the rate per second of the lowest hop found at charge 0 (the vacancy moves), at 100 °C": {"sites": 8, "mean": {"DD-PBE0": -5.5}, "standard_deviation": {"DD-PBE0": 7.6}}, "log10 of the rate per second of the lowest hop found at charge 0 (the vacancy moves), at 250 °C": {"sites": 8, "mean": {"DD-PBE0": 0.0}, "standard_deviation": {"DD-PBE0": 5.3}}, "log10 of the rate per second of the lowest hop found at charge 0 (the vacancy moves), at 400 °C": {"sites": 8, "mean": {"DD-PBE0": 3.0}, "standard_deviation": {"DD-PBE0": 4.1}}}